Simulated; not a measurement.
{"material": "amorphous Si₈₁Zr₁₂B₇ oxynitride with 6% N", "family": "silicate glasses and oxynitrides", "design": {"base": "Si", "second": "Zr", "second_percent": 12, "third": "B", "third_percent": 7, "fourth": null, "fourth_percent": 0, "nitrogen": 6}, "nominal_atomic_percent": {"B": 2.41, "N": 3.94, "O": 61.67, "Si": 27.86, "Zr": 4.13}, "method": "The learned potential PET-MAD-S 1.6 cooled 6 melts of about 98 atoms (starting temperature 4300 to 4500 K) at 120 K/ps, with its pressure corrected to DFT's, to 45% of their starting temperature, and then to 300 K in a few ps. r²SCAN+rVV10 then relaxed each glass's atoms and volume at 0 K. Springs kept the hot anions from pairing. So fast a quench leaves more disorder than a real glass has, and the composition may really crystallise or unmix. VASP then calculated the cells in r²SCAN+rVV10 at one k-point, without spin. A cell counts as relaxed if no force is over 0.15 eV/Å. A learned potential proposes how the ions follow a strain or a field, and directions in which it slides are pinned. That can leave one cell's modulus a fifth too high. The moduli are Voigt's averages, an upper bound. Neighbours are counted within 1.32 times the cation's usual distance to its three nearest anions, and their means are over the cations. The mean bond length averages each kind of bond's median. The formation energy is from the elements' crystals and molecules, whose runs had their own cutoff and k-meshes, with no correction. The electrons' responses are plain r²SCAN's. The spectrum is of independent electrons on a finer mesh, with the empty bands raised by HSE06's shift. Tauc's line is fitted where α is 30,000 to 200,000 per cm, and no gap is given where it ends well below the cells' lowest transitions. The index is at 633 nm, from ε∞ in a finite field, with that spectrum's dispersion.", "check_against_measurements": {"summary": "Against measurements on dense films and bulk glasses of oxides and oxynitrides, this method's mean error, and its root-mean-square error in a change, were: density 1% low and 5% (45 cases); Young's modulus 18% low and 21% (29 cases); index 1% high and 3% (34 cases); dielectric constant κ 3% low and 37% (76 cases); Tauc gap 13% low and 23% (31 cases, and 1 with no value). Over amorphous materials of all sorts, they were 1% high and 2% for 50 bond lengths, and 1% high and 13% for 53 coordination numbers. No formation energy or thermal conductivity was compared.", "properties": {"density": {"bar": "met", "least_change_taken_as_resolved": "12%"}, "Young's modulus": {"bar": "missed, with an error in a change of 21% (23% among films), against a bar of 11% and 64% for predicting no change", "least_change_taken_as_resolved": "26%"}, "refractive index": {"bar": "missed, with an error in a change of 4.1% among films, against a bar of 3.5% and 19% for predicting no change", "least_change_taken_as_resolved": "7%"}, "dielectric constant κ": {"bar": "missed, with an error in a change of 37% (45% among films), against a bar of 15% and 90% for predicting no change", "least_change_taken_as_resolved": "57%"}, "Tauc gap": {"bar": "missed, with an error in a change of 23%, against a bar of 9% and 39% for predicting no change", "least_change_taken_as_resolved": "26%"}, "mean bond length": {"bar": "missed, with an error in a change of 2.7% among films, against a bar of 2% and 22% for predicting no change", "least_change_taken_as_resolved": "4%"}, "mean coordination number": {"bar": "missed, with an error in a change of 13% (15% among films), against a bar of 10% and 69% for predicting no change", "least_change_taken_as_resolved": "17%"}}}, "density_g_per_cm3": {"mean": 2.552, "standard_error": 0.02, "cells": 6}, "youngs_modulus_gpa": {"mean": 73.255, "standard_error": 1.083, "cells": 5}, "refractive_index": {"mean": 1.558, "standard_error": 0.006, "cells": 4}, "static_dielectric_constant": {"mean": 4.803, "standard_error": 0.069, "cells": 4}, "tauc_gap_ev": {"mean": 5.816, "standard_error": 0.052, "cells": 4}, "mean_coordination": {"mean": 4.039, "standard_error": 0.017, "cells": 6}, "mean_bond_length_angstrom": {"mean": 1.675, "standard_error": 0.003, "cells": 6}, "formation_energy_ev_per_atom": {"mean": -2.878, "standard_error": 0.009, "cells": 6}, "reuss_lower_bound_on_youngs_modulus_gpa": 65.907, "neighbours": {"B": {"N": {"number": 0.538, "median_distance_angstrom": 1.439}, "O": {"number": 2.462, "median_distance_angstrom": 1.369}}, "N": {"B": {"number": 0.304, "median_distance_angstrom": 1.439}, "Si": {"number": 2.13, "median_distance_angstrom": 1.724}, "Zr": {"number": 0.522, "median_distance_angstrom": 2.146}}, "O": {"B": {"number": 0.088, "median_distance_angstrom": 1.369}, "Si": {"number": 1.668, "median_distance_angstrom": 1.622}, "Zr": {"number": 0.304, "median_distance_angstrom": 1.995}}, "Si": {"N": {"number": 0.297, "median_distance_angstrom": 1.724}, "O": {"number": 3.691, "median_distance_angstrom": 1.622}}, "Zr": {"N": {"number": 0.48, "median_distance_angstrom": 2.146}, "O": {"number": 4.44, "median_distance_angstrom": 1.995}}}, "spectrum": {"note": "Near and below the gap it includes the defect states that so fast a quench leaves.", "photon_energy_ev": [4.8, 5.3, 5.8, 6.3, 6.8, 7.3, 7.8, 8.3, 8.8], "epsilon_2": [0.0, 0.002, 0.028, 0.08, 0.273, 0.688, 0.811, 0.973, 1.066]}, "notes_on_the_results": {"remarks": ["Cell 5 gave no elastic constants. They came out unstable, which this method's noise can cause.", "HSE06's highest filled and lowest empty levels at Γ, which may be a defect's, lie 4.89, 5.16, 6.10, 6.02 eV apart in the cells. It puts the six levels on each side of the gap 1.17 eV further apart, on average, than r²SCAN does.", "Tauc's line is fitted to the cells' mean r²SCAN spectrum of independent electrons, raised by that much, where α is 30,000 to 200,000 cm⁻¹. α first reaches 10,000 cm⁻¹ at 6.15 eV and 100,000 cm⁻¹ at 7.20 eV.", "The cells' own indices are 1.565, 1.558, 1.541, 1.566, and those cells' mean density is 2.550 g/cm³."]}, "run_times": ["melt and quench on the learned potential PET-MAD-S 1.6 (with VASP's single points, to correct its pressure), 6 runs (96 to 99 atoms): 7,185 to 7,681 s each on 4 vCPUs (AMD EPYC).", "r²SCAN+rVV10 relaxation in VASP, 6 runs (96 to 99 atoms): 274 to 781 s each on 16 vCPUs (AMD EPYC).", "r²SCAN response to a field in VASP, 4 runs (96 to 99 atoms): 1,645 to 2,096 s each on 16 vCPUs (AMD EPYC).", "r²SCAN+rVV10 force constants in VASP, 4 runs (96 to 99 atoms): 411 to 1,701 s each on 16 vCPUs (AMD EPYC, Intel Xeon).", "r²SCAN+rVV10 elastic constants in VASP, 5 runs (96 to 99 atoms): 1,044 to 2,715 s each on 16 vCPUs (AMD EPYC).", "HSE06 levels in VASP, 4 runs (96 to 99 atoms): 157 to 325 s each on 16 vCPUs (AMD EPYC).", "r²SCAN optical spectrum in VASP, 4 runs (96 to 99 atoms): 441 to 871 s each on 16 vCPUs (AMD EPYC, Intel Xeon).", "r²SCAN response to a field in VASP (again, by damped steps, as the Born charges had missed their sum rule) (99 atoms): 2,972 s on 16 vCPUs (AMD EPYC).", "r²SCAN+rVV10 elastic constants in VASP, with no result: 1,237 s on 16 vCPUs (AMD EPYC)."]}